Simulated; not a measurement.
{"title": "Electromigration: the electrons' wind on Hf as it jumps into a vacancy of HfAl", "method": "Plane-wave PAW DFT, at 570 eV with a Fermi–Dirac smearing of 0.1 eV and no spin–orbit coupling, in a cell of 128 sites at the cold lattice. r²SCAN relaxed this named jump's ends, from shaken starts, and its path, by a nudged elastic band of five images that also tried three routes to the side, and searched its start and top for lower electronic states. Other routes through the crystal weren't searched here. On a spline through that band, and with no further relaxation, 13 images (half of them by symmetry) gave self-consistent Hamiltonians on 4×4×4 k-points, which the program projected on s, p and d orbitals on 2×2×2. The highest energy is that of a parabola through the top three. The wind is from our own script, and not from that program. It sets each Hamiltonian into the infinite crystal, solves for the scattered waves at the Fermi level (broadened by 0.06 eV) to all orders, fills them as a current would with one relaxation time for all, and sums their work on the atom and its yielding neighbours. Between images it interpolates the Hamiltonians by a cubic, and takes more points of that wherever the force peaks. PBEsol, RPBE and LAK take the same path, scaled to each one's own volume of the crystal, and start from the same spin state. This is a jump in the bulk, whereas atoms in a thin line mostly move along its boundaries and faces. LAK's energies aren't given.", "our tests": "From cells of 64 sites to ones of 108 or 125, r²SCAN's K changed by 1 to 11% for the own atoms of Al, Cu and Mo, by 9 µΩ·cm (over half of a value near zero) for Rh's, and by 40% for Ni in NiAl. From about 100 sites to twice as many, it changed by 7% for that jump and by 4% for one of Al in CuAl2. Twice as many images changed it by 2% or less for Mn in Cu and Nb in Al3Nb, by 3 and 12 µΩ·cm (17% and nearly all, of values near zero) for Ir in IrAl and Rh in RhSi, and by 6 to 48% for Co in Cu, Rh, Ir, W and Co2Si, whose electronic state seems to switch on the way. A band of 11 images changed it by at most 5% in five crooked jumps, and twice the broadening raised Mo's by 11%. On unrelaxed jumps in PBEsol, a rough second route through the program's own linear response gave the force at the top within about 15% in Cu and Al and 35% in Mo. The single relaxation time is untested, and matters most where electrons and holes nearly cancel.", "lab check": "This method missed its lab check. Against 14 firmly measured effective charges times resistivities, nearly all in noble or simple metals, the main method had the wrong sign in 1 (sodium, whose cold cell distorted), and erred by a factor of 1.7 on average, with a wrong sign counted as tenfold. Against 14 less certain ones it had the wrong sign in 4, and the factor was 3.3. In transition metals its sign was wrong in 3 of 4. Most measurements include the direct force, and laboratories differ severalfold. We found none for Ru, Mo, Rh, Ir, W or a compound.", "host": {"formula": "HfAl", "structure": "CrB type", "space group": "Cmcm (63)", "a, b and c in r²SCAN, Å": [3.251, 10.82, 4.271]}, "jump": {"sites": "from the Hf site to another", "length, Å": 3.28, "in units of a, b and c": [0.5, 0.17, 0.5], "its path, in r²SCAN": "With its copies this jump leads only within layers. By itself it then carries matter only that way, so K along the jump needn't be that of the drift."}, "result": {"about": "K is the current's work over the whole jump, divided by the jump's length, the charge e and the current density. It's negative where the atom is pushed along the electrons' flow, towards the anode, and K over the metal's resistivity is the wind's part of this jump's effective charge Z*. The field's direct force isn't in it. An element's measured Z* combines all the jumps that carry it through the crystal, and a solute's also has the flow of vacancies around it.", "the wind's coefficient K, in µΩ·cm, for a current along the jump": {"r²SCAN": 59, "PBEsol": 91, "RPBE": 64, "LAK": 22}, "K with the Fermi level 0.05 eV lower and higher, in r²SCAN": [63, 39], "direction": "As calculated, with the current along the jump, the wind pushes it against the electrons' flow in each method, and their range is 117% of their mean. K's real sign may be the opposite, since this method often had the wrong sign against the few, uncertain measurements in transition metals.", "K for other currents, over the jump's length in their direction, in r²SCAN": {"along a": 153, "along b": -119, "along c": 143}, "the size of its mean force at 10 MA/cm², in r²SCAN, eV/µm": 0.059, "the highest energy over the start, with no current, eV": {"r²SCAN": 1.78, "PBEsol": 1.61, "RPBE": 1.57}, "rates": {"about": "The common logarithm of (kT/h) exp(−E/kT), per second, for this jump once the vacancy is there, with the highest energy as E. The prefactor is assumed, so it may be a power of ten or two off. In our tests, larger cells changed such barriers by up to 7%, or by up to about 2.5 powers of ten at 105 °C.", "105 °C": {"r²SCAN": -10.8, "PBEsol": -8.6, "RPBE": -8.0}, "400 °C": {"r²SCAN": -0.2, "PBEsol": 1.1, "RPBE": 1.4}}}, "along the path, in r²SCAN": {"the atom's progress along the jump at each image, Å": [-0.04, 0.11, 0.32, 0.62, 0.96, 1.31, 1.64, 1.97, 2.31, 2.66, 2.96, 3.17, 3.32], "energy at each image, eV": [0.0, 0.08, 0.31, 0.76, 1.31, 1.67, 1.78, 1.67, 1.31, 0.76, 0.31, 0.08, 0.0], "K in each stretch between images, µΩ·cm": [105, 256, 285, 23, -132, -61, -61, -132, 23, 285, 257, 105], "its nearest atoms in r²SCAN, Å": {"at the start": ["1 Al at 2.84", "2 Al at 2.85", "1 Al at 2.87", "1 Al at 2.88", "1 Al at 2.97", "1 Al at 2.99", "1 Hf at 3.21", "1 Hf at 3.22", "1 Hf at 3.29", "2 Hf at 3.32"], "at the top": ["2 Al at 2.64", "2 Hf at 2.94", "2 Al at 3.09"]}, "the whole defect's resistivity, µΩ·cm per at.%": {"by our script, with Ziman's formula, along the jump": {"at the start": 48.5, "at the middle image": 67.0}, "at the start, as a mean over directions": {"by that formula": 45.5, "by the program's own solver, in r²SCAN": 43.0}}}, "series": ["The electrons' wind on the host atoms in conductors for wiring"], "structures, in r²SCAN": {"crystal": {"primitive vectors, Å": [[3.2514, 0.0, 0.0], [0.0, 0.0, 4.271], [1.6257, -5.4098, 0.0]], "atoms, Å": ["Hf 1.6257 -3.6478 1.0678", "Hf 3.2514 -1.762 3.2033", "Al 1.6257 -0.7598 1.0678", "Al 3.2514 -4.6501 3.2033"], "supercell, in primitive vectors": [[-1, 2, 2], [-1, -2, 2], [4, -2, 0]]}, "the jump's two sites, Å": [[1.6257, -3.6478, 1.0678], [3.2514, -1.762, 3.2033]], "the atom and its nearest at the start, from its first site": ["Hf -0.018 -0.012 -0.033", "Al 1.627 -0.993 -2.135", "Al -1.647 -1.007 -2.145", "Al -1.593 -0.984 2.137", "Al 0.169 2.854 0.062", "Al 1.624 -0.963 2.137", "Al -1.625 -2.514 -0.001", "Al 1.626 -2.512 0.013", "Hf -1.607 1.884 -2.086", "Hf -3.242 0.005 0.01", "Hf 3.268 -0.01 -0.031", "Hf 1.626 1.896 -2.193", "Hf -1.646 1.905 2.136", "Hf 0.009 -3.514 -2.127", "Hf -0.01 -3.525 2.137", "Al 3.084 2.855 0.062", "Hf -0.004 0.002 -4.267", "Hf -0.018 -0.01 4.306", "Al -3.284 2.888 0.011", "Al -0.033 4.396 -2.122", "Al 0.108 4.404 2.137"], "the atom and its nearest at the top, from its first site": ["Hf 0.812 0.943 1.067", "Al -0.217 3.079 -0.094", "Al 1.843 -1.193 2.229", "Hf -1.704 1.974 2.196", "Hf 3.33 -0.089 -0.061", "Al 3.083 2.795 0.073", "Al -1.457 -0.909 2.062", "Hf 1.564 1.941 -2.126", "Hf 0.062 -0.055 4.261", "Al 1.386 -0.906 -2.015", "Al 0.24 2.791 4.151", "Al 1.525 -2.499 0.021", "Al 0.101 4.385 2.115", "Hf -1.651 1.883 -2.19", "Hf 3.277 0.003 4.325", "Al -1.498 -2.508 0.002", "Al 3.124 4.394 2.134", "Hf -3.243 0.005 -0.003", "Hf 4.87 1.881 2.139", "Al -1.468 -0.982 -2.091", "Al 3.094 2.868 4.227"]}, "run_times": ["r²SCAN relaxation of the perfect crystal (4 atoms): 24 s on 8 vCPUs (AMD EPYC).", "r²SCAN relaxations and nudged elastic band in the DFT code, in which at least one calculation stopped for want of memory (127 atoms): 15,765 s on 16 vCPUs (Intel Xeon).", "r²SCAN relaxations and nudged elastic band in the DFT code (127 atoms): 302 s on one H100.", "r²SCAN single points along a jump, with their models in local orbitals, in the DFT code (127 atoms): 4,246 s on 32 vCPUs (AMD EPYC).", "PBEsol stresses of the perfect crystal, for its volume, in the DFT code (4 atoms): 81 s on 8 vCPUs (AMD EPYC).", "PBEsol single points along a jump, with their models in local orbitals, in the DFT code (127 atoms): 4,556 s on 32 vCPUs (Intel Xeon).", "RPBE stresses of the perfect crystal, for its volume, in the DFT code (4 atoms): 79 s on 8 vCPUs (AMD EPYC).", "RPBE single points along a jump, with their models in local orbitals, in the DFT code (127 atoms): 4,853 s on 32 vCPUs (AMD EPYC).", "LAK stresses of the perfect crystal, for its volume, in the DFT code (4 atoms): 68 s on 8 vCPUs (AMD EPYC).", "LAK single points along a jump, with their models in local orbitals, in the DFT code (127 atoms): 5,139 s on 32 vCPUs (Intel Xeon).", "r²SCAN residual resistivity in the DFT code, in which at least one calculation stopped for want of memory: 194 s on 16 vCPUs (Intel Xeon).", "r²SCAN residual resistivity in the DFT code (127 atoms): 33 s on one H100."]}